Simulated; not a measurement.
{"formula": "BaZr4(PO4)6", "space_group": "R-3", "property": "phonon spectrum", "method": {"name": "harmonic phonons by finite displacements in r²SCAN", "program": "The DFT code for the forces and phonopy 4.13 for the interpolation, with our own scripts for the force constants and sums", "known_error": "In our tests of r²SCAN on insulators without moments, the highest optical frequency at Γ, without any longitudinal shift, was typically 1.3% from the measured one (91 crystals) and the entropy at 298 K 1.2% (62), with nine in ten within about 6 and 4%, but one soft polar mode was 30% too low."}, "notes": ["The force constants are from frozen waves at 4 distinct wavevectors, on a superlattice that is at least 17 Å across.", "The LO–TO splitting is from Born charges and ε∞ found by perturbation theory with r²SCAN.", "The optical frequencies at Γ are without the shift of the longitudinal modes.", "The sums over the modes are given whether or not the crystal survives to each temperature, and leave out anharmonicity and thermal expansion.", "An instability between the calculated wavevectors could be missed, as could a weak one to a uniform strain.", "The Debye temperature is that of a Debye spectrum with the same mean frequency, and can lie far from the usual one, which rests on the sound waves.", "The dispersion's lines are in the reciprocal axes of the conventional cell, and run from Γ up to the wave that doubles the primitive cell. A point with * is interpolated, which is least sure for the lowest branches, and can make a real mode imaginary. At ζ = 0 the longitudinal modes have their shift for that direction. Only the lowest and the highest modes are listed, and … stands for the rest.", "Wavevectors q are in the reciprocal axes of the conventional cell.", "The remaining notes are on the crystal's structure and ground state.", "The gap in r²SCAN is typically 20 to 30% too narrow, by our tests."], "values": {"has_imaginary_modes": false, "highest_frequency_cm-1": 1238, "optical_frequencies_at_gamma_cm-1": [39, 39, 79, 79, 106, 106, 108, 116, 121, 121, 131, 131, 136, 144, 147, 151, 151, 151, 159, 159, 160, 186, 191, 191, 194, 194, 204, 222, 222, 232, 233, 245, 245, 267, 267, 275, 275, 275, 278, 278, 284, 289, 313, 313, 317, 322, 322, 372, 376, 376, 399, 399, 413, 417, 417, 420, 433, 433, 438, 439, 544, 544, 545, 545, 561, 567, 575, 575, 578, 585, 597, 597, 627, 628, 628, 638, 638, 653, 986, 986, 996, 996, 1016, 1018, 1018, 1018, 1021, 1021, 1025, 1028, 1028, 1031, 1031, 1045, 1057, 1057, 1057, 1057, 1080, 1186, 1201, 1217], "highest_longitudinal_frequency_at_gamma_cm-1": 1236, "frequencies_at_zone_boundary_cm-1": {"q = (0, 0, 3/2)": [20, 20, 77, 77, 82, 97, 97, 100, 100, 106, 108, 108, 121, 125, 126, 126, 139, 139, 141, 149, 163, 171, 171, 177, 189, 189, 190, 201, 212, 212, 218, 223, 223, 235, 235, 236, 236, 242, 244, 274, 274, 277, 290, 290, 302, 317, 317, 322, 322, 385, 385, 388, 388, 396, 408, 411, 423, 423, 426, 426, 429, 437, 450, 547, 547, 548, 548, 563, 566, 581, 581, 585, 585, 586, 586, 633, 633, 634, 634, 644, 646, 988, 988, 991, 991, 1014, 1014, 1019, 1019, 1020, 1020, 1029, 1029, 1031, 1031, 1056, 1056, 1057, 1059, 1059, 1063, 1170, 1186, 1205, 1238], "q = (0, 1/2, 1)": [23, 40, 59, 60, 70, 82, 88, 89, 99, 101, 104, 106, 112, 113, 119, 122, 134, 135, 146, 154, 156, 164, 170, 174, 189, 191, 197, 199, 204, 214, 222, 224, 228, 234, 245, 248, 259, 261, 266, 276, 278, 280, 287, 297, 301, 318, 321, 328, 338, 341, 344, 383, 385, 386, 395, 412, 414, 425, 427, 429, 430, 437, 443, 544, 545, 552, 552, 562, 564, 576, 582, 583, 586, 587, 593, 630, 630, 633, 640, 642, 651, 987, 993, 996, 998, 1014, 1015, 1016, 1019, 1021, 1023, 1023, 1028, 1029, 1031, 1052, 1053, 1056, 1058, 1066, 1066, 1172, 1198, 1206, 1211], "q = (1/2, 0, 1/2)": [30, 33, 65, 76, 79, 82, 83, 90, 98, 101, 103, 111, 120, 123, 130, 131, 137, 145, 154, 158, 166, 169, 174, 186, 186, 192, 193, 200, 205, 208, 214, 216, 222, 228, 228, 236, 240, 243, 253, 272, 280, 287, 291, 300, 303, 320, 324, 332, 337, 356, 360, 382, 384, 397, 402, 409, 413, 424, 426, 430, 432, 433, 439, 546, 548, 552, 552, 562, 564, 577, 578, 582, 585, 594, 594, 630, 630, 632, 634, 642, 651, 986, 992, 999, 999, 1013, 1016, 1018, 1018, 1020, 1021, 1024, 1026, 1031, 1031, 1052, 1054, 1057, 1058, 1064, 1072, 1174, 1200, 1204, 1210]}, "dispersion_cm-1": {"(ζ, 0, 0)": {"ζ = 0": [0, 0, 0, 39, 47, 79, 79, 106, 106, 108, 116, 121, 121, 131, 131, 136, 144, 147, 151, 151, "…", 1080, 1182, 1186, 1201, 1217], "ζ = 3/4*": [27, 31, 53, 74, 82, 83, 86, 98, 101, 103, 108, 112, 119, 122, 128, "…", 1070, 1164, 1197, 1204, 1225], "ζ = 3/2": [23, 40, 59, 60, 69, 83, 88, 89, 99, 101, 104, 106, 112, 113, 119, "…", 1066, 1172, 1198, 1206, 1211]}, "(ζ, ζ, 0)": {"ζ = 0": [0, 0, 0, 39, 47, 79, 79, 106, 106, 108, 116, 121, 121, 131, 131, 136, 144, 147, 151, 151, "…", 1080, 1182, 1186, 1201, 1217], "ζ = 1/3*": [33, 35, 51, 69, 74, 84, 87, 88, 96, 99, 104, 106, 114, 120, 128, "…", 1068, 1179, 1194, 1203, 1211], "ζ = 1/2": [23, 40, 59, 60, 70, 83, 88, 89, 99, 101, 104, 106, 112, 113, 119, "…", 1066, 1172, 1198, 1206, 1211]}, "(0, 0, ζ)": {"ζ = 0": [0, 0, 0, 39, 39, 79, 79, 106, 106, 108, 116, 121, 121, 131, 131, 136, 145, 147, 151, 151, 156, 159, 159, 160, "…", 1080, 1125, 1200, 1217, 1236], "ζ = 3/4*": [27, 27, 52, 52, 60, 81, 81, 103, 104, 104, 112, 125, 125, 134, 134, 137, 137, 139, 143, 147, 153, 164, 164, "…", 1072, 1143, 1199, 1210, 1237], "ζ = 3/2": [20, 20, 77, 77, 82, 97, 97, 100, 100, 106, 108, 108, 121, 125, 126, 126, 139, 139, 141, 149, 163, 171, 171, "…", 1063, 1170, 1186, 1205, 1238]}}, "density_of_states": {"bin_width_cm-1": 100, "percent_of_modes": [8, 18, 16, 10, 8, 11, 6, 0, 0, 4, 15, 2, 2]}, "mean_frequency_cm-1": 483, "mean_frequency_by_element_cm-1": {"Ba": 77, "Zr": 233, "P": 654, "O": 499}, "debye_temperature_of_the_mean_frequency_K": 926, "widest_gap_cm-1": 332, "branch_groups": [{"branches": 45, "range_cm-1": [0, 307], "kinetic_energy_percent": {"O": 62, "Zr": 22}}, {"branches": 18, "range_cm-1": [313, 450], "kinetic_energy_percent": {"O": 87}}, {"branches": 4, "range_cm-1": [543, 554], "kinetic_energy_percent": {"O": 62, "P": 35}}, {"branches": 2, "range_cm-1": [560, 567], "kinetic_energy_percent": {"O": 66, "P": 31}}, {"branches": 6, "range_cm-1": [575, 597], "kinetic_energy_percent": {"O": 59, "P": 37}}, {"branches": 6, "range_cm-1": [627, 653], "kinetic_energy_percent": {"O": 67, "P": 30}}, {"branches": 4, "range_cm-1": [985, 1006], "kinetic_energy_percent": {"O": 62, "P": 37}}, {"branches": 10, "range_cm-1": [1013, 1033], "kinetic_energy_percent": {"O": 65, "P": 35}}, {"branches": 6, "range_cm-1": [1045, 1080], "kinetic_energy_percent": {"O": 90}}, {"branches": 4, "range_cm-1": [1125, 1238], "kinetic_energy_percent": {"O": 66, "P": 34}}], "zero_point_energy_meV_per_atom": 89.8, "vibrational_free_energy_meV_per_atom": {"50 K": 90, "100 K": 88, "200 K": 79, "298 K": 64, "600 K": -15, "1000 K": -170}, "vibrational_entropy_J_per_K_mol_atoms": {"50 K": 1.7, "100 K": 5.1, "200 K": 12.0, "298 K": 17.8, "600 K": 31.2, "1000 K": 42.8}, "isochoric_heat_capacity_J_per_K_mol_atoms": {"50 K": 3.0, "100 K": 7.2, "200 K": 12.9, "298 K": 16.4, "600 K": 21.5, "1000 K": 23.5}, "isochoric_specific_heat_at_298_K_J_per_g_K": 0.536, "mean_on_site_force_constant_N_per_m": {"Ba": 84, "Zr": 398, "P": 1015, "O": 348}, "rms_displacement_along_one_axis_at_298_K_Å": {"Ba": 0.179, "Zr": 0.07, "P": 0.075, "O": 0.114}, "rms_displacement_along_one_axis_at_0_K_Å": {"Ba": 0.051, "Zr": 0.034, "P": 0.04, "O": 0.063}, "rms_displacement_by_axis_at_298_K_Å": {"Ba": {"c": 0.068, "perpendicular to c": 0.214}, "Zr": {"c": 0.064, "perpendicular to c": 0.073}, "P": {"c": 0.076, "perpendicular to c": 0.075}, "O": {"c": 0.114, "perpendicular to c": 0.114}}}, "structure": {"cell": {"a": 8.673, "c": 24.121}, "sites": [["Ba", "3a", 0, 0, 0], ["Zr", "6c", 0, 0, 0.1509], ["Zr", "6c", 0, 0, 0.3522], ["P", "18f", 0.0049, 0.2885, 0.7483], ["O", "18f", -0.0201, 0.1818, 0.8013], ["O", "18f", -0.0047, 0.8129, 0.9073], ["O", "18f", 0.0733, 0.223, 0.7002], ["O", "18f", 0.0573, 0.2194, 0.3989]], "relaxed_in": "r²SCAN", "starting_structure": "a measured one from the Crystallography Open Database"}, "ground_state": {"method": "r²SCAN", "program": "dft", "energy_above_hull_meV_per_atom": 0, "magnetic_order": "none"}, "notes_on_the_results": {"notes": ["The zone's boundary is listed only where a wave doubles the cell. The softest mode there has 82% of its kinetic energy on Ba and 13% on O, and moves the atoms mostly perpendicular to c. Ba moves furthest."]}, "run_times": {"this_property": ["r²SCAN single point (35 atoms, 32 k-points): 25 s on 4 vCPUs (AMD EPYC).", "r²SCAN single point, 163 runs: from 13 s (35 atoms, 32 k-points) to 46 s (70 atoms, 16 k-points) on 16 vCPUs, summing to 76 min.", "r²SCAN DFPT permittivity and Born charges with their ground state (35 atoms, 25 k-points, further k-points of its own for the field's response): 22 s on 16 vCPUs (AMD EPYC).", "phonopy, phonon spectrum and thermal properties from given force constants (35 atoms): 44 s on 4 vCPUs (Intel Xeon).", "phonopy, phonon density of states from given force constants (35 atoms): 16 s on 4 vCPUs (Intel Xeon).", "phonopy, phonon dispersion from given force constants (35 atoms): 2 s on 4 vCPUs (Intel Xeon).", "Together these used 20 vCPU-hours."]}}